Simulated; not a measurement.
{"subject": "Segregation of B as an interstitial to the coincidence interface of NiAl(110) with N-terminated wurtzite AlN(000-1)", "series": ["Guests as interstitials at the coincidence interface of NiAl(110) with N-terminated wurtzite AlN(000-1), in which the guest changes", "B as an interstitial at the interfaces of NiAl (CsCl type), in which the other material or the faces that meet changes"], "method": "Plane-wave PAW r²SCAN, at a cutoff of 510 eV, with no spin–orbit coupling, zero-point energy or entropy. The periodic cell has 196 sites and one guest for every 0.93 nm² of the interface, 8.1 Å from its images. Its size is fixed, and its second interface, whose atoms are held, is 14.2 Å away across the NiAl. The learned potential PET-MAD proposed forms at the interface from 66 starts. r²SCAN relaxed 7 of those forms, mostly the likeliest to be lowest. The perfect crystal, in a cell of 128 sites, was searched likewise. The potential also started the guest on the host's sites, with that atom pushed into a hole or onto the face, and in further holes. Forms that DFT found lower from those are included. Throughout, the perfect crystal included, the guest is an added atom. It may prefer another sort of site, which isn't compared here. A guest beside a vacancy wasn't tried, and a large one may lie lower there. Nor was it tried on the sites of the AlN or inside that, where it may lie lower. Relaxations ran to 0.015 eV/Å, looser than the program's default, on 4 k-points with a Gaussian smearing of 0.25 eV. Each energy is a single point on 26 k-points, at a smearing of 0.15 eV, with a search for lower electronic states, extrapolated to no smearing. In those the program solves a few k-points and interpolates to the rest, which isn't its default, and the search's trials take a coarser mesh. The other cells' meshes are about as dense. The other methods are such single points on r²SCAN's lowest structures, scaled to their own volume of NiAl: PBEsol (480 eV, lengths × 0.9993) and RPBE (480 eV, lengths × 1.0186). Neighbours are an element's atoms up to 1.25 times as far as its nearest. A Bader charge is left out where the program warned that the basins are ill-defined. A segregation energy is a form's energy less that of the guest's lowest form in the perfect crystal, so a negative one means that the interface binds it. Whether the guest would dissolve or precipitate isn't tested.", "known_errors": "In our tests on 6 cases at interfaces, twice the area moved the lowest segregation energy by 0.04 eV on average (8% of the mean size, and at most 0.11 eV), and the change in the work of separation by 0.07 eV on average (8% of the mean size, and at most 0.18 eV). Harder searches on other potentials found a form over 0.05 eV lower, in the bulk or at the interface, in none of 20 random cases, and on the faces in 4 of 20. None of those tests had a compound wire or SiO2. An added guest in a conducting compound has many forms. ", "lab_check": "Too few measurements could be compared to pass or fail our segregation energies at interfaces. Against the only one, a loosely measured enthalpy at Al's interface with Al₂O₃, r²SCAN bound the guest too weakly, by 57% of the measured size.", "clean_interface": {"method": "r²SCAN", "surface_cells_of_wire_and_partner": [8, 11], "angle_between_their_shortest_lattice_vectors_deg": 12.4, "wire_strain_percent": 0, "partner_principal_strains_percent": [3.7, -2.7], "wire_thickness_A": 14.2, "partner_thickness_A": 10.3, "wire_atoms_in_a_full_layer": 16, "wire_atoms_added_at_the_interface": -4, "wires_outer_layers": [{"atoms": 12, "spacing_from_the_partners_first_layer_A": 1.84}], "pairs_across_the_interface": {"Al-Al": {"shortest_A": 2.65, "within_2.9_A": {"pairs_per_nm2": 6.5, "mean_A": 2.77}}, "Al-N": {"shortest_A": 1.88, "within_2.3_A": {"pairs_per_nm2": 7.5, "mean_A": 1.94}}, "Ni-Al": {"shortest_A": 2.72, "within_2.94_A": {"pairs_per_nm2": 5.4, "mean_A": 2.83}}, "Ni-N": {"shortest_A": 1.98, "within_2.34_A": {"pairs_per_nm2": 5.4, "mean_A": 2.03}}}, "work_of_separation_J_m2": 3.96, "parted_face": "The faces keep the interface's own arrangement or number of atoms, so they aren't both perfect.", "work_of_adhesion_against_a_perfect_face_J_m2": 3.44, "work_of_parting_one_layer_within_the_wire_J_m2": 3.42, "found_by": "learned potentials' searches over translations and the number of the wire's formula units, with the lowest forms relaxed in r²SCAN. The orientation and termination were chosen, and the interface was kept sharp.", "antisites": "The clean interface already has Ni on a site of the crystal's Al (2.8 Å from the plane). Sites here are named by their atoms in the clean cell. So a guest or vacancy in such an atom's place is really on the other sublattice, and its binding includes that antisite's removal, while the other element in its place restores the crystal's order."}, "in_the_perfect_crystal": [{"form": "interstitial", "r²SCAN": {"nearest_site_of_the_clean_cell_A": 1.43, "guest_to_neighbours_A": {"Ni": [1.79, 1.79], "Al": [2.13, 2.13, 2.13, 2.13]}, "guest_Voronoi_volume_A3": 8.1, "largest_move_of_the_host_A": 0.36, "guest_Bader_charge_e": -1.79}}], "at_the_interface": [{"form": "near a site of Al, whose atom it has pushed into a hole, 1.8 Å from the plane", "such_places_per_nm2": 1.08, "r²SCAN": {"site_without_the_guest": {"neighbours": "1 N at a mean 1.94 Å and 4 Ni at a mean 2.50 Å", "Voronoi_volume_A3": 15.8}, "guest_to_the_pushed_atom_A": 2.37, "guest_off_that_site_A": 1.05, "guest_to_neighbours_A": {"Ni": [1.97, 1.98, 1.99, 1.99, 2.03], "Al": [2.37, 2.47]}, "guest_Voronoi_volume_A3": 9.3, "largest_move_of_the_host_but_for_the_pushed_atom_A": 0.64, "guest_Bader_charge_e": -0.47, "segregation_energy_eV": -2.92}}, {"form": "interstitial, 1.9 Å from the plane", "such_places_per_nm2": 1.08, "r²SCAN": {"nearest_site_of_the_clean_cell_A": 1.22, "guest_to_neighbours_A": {"Ni": [1.93, 2.05, 2.09, 2.11, 2.16], "Al": [2.08, 2.17, 2.42]}, "guest_Voronoi_volume_A3": 8.0, "largest_move_of_the_host_A": 0.94, "guest_Bader_charge_e": -1.2, "segregation_energy_eV": -2.32}}, {"form": "interstitial, 1.7 Å from the plane", "such_places_per_nm2": 1.08, "r²SCAN": {"nearest_site_of_the_clean_cell_A": 1.87, "guest_to_neighbours_A": {"Ni": [1.94, 1.95, 2.01], "Al": [2.18, 2.45, 2.48]}, "guest_Voronoi_volume_A3": 11.8, "largest_move_of_the_host_A": 0.32, "segregation_energy_eV": -2.15}}, {"form": "interstitial, 1.5 Å from the plane", "such_places_per_nm2": 1.08, "r²SCAN": {"nearest_site_of_the_clean_cell_A": 1.71, "guest_to_neighbours_A": {"Ni": [1.98, 2.03, 2.1], "Al": [2.08, 2.13, 2.18, 2.22]}, "guest_Voronoi_volume_A3": 8.9, "largest_move_of_the_host_A": 1.1, "segregation_energy_eV": -1.92}}, {"form": "interstitial, on the plane", "such_places_per_nm2": 1.08, "r²SCAN": {"nearest_site_of_the_clean_cell_A": 1.09, "guest_to_neighbours_A": {"N": [1.4], "Ni": [1.79, 2.02]}, "guest_Voronoi_volume_A3": 9.1, "largest_move_of_the_host_A": 0.71, "guest_Bader_charge_e": 0.53, "segregation_energy_eV": -1.86}}, {"form": "interstitial, 0.4 Å from the plane", "such_places_per_nm2": 1.08, "r²SCAN": {"nearest_site_of_the_clean_cell_A": 1.17, "guest_to_neighbours_A": {"N": [1.49], "Ni": [1.86, 1.95]}, "guest_Voronoi_volume_A3": 8.6, "largest_move_of_the_host_A": 0.7, "guest_Bader_charge_e": -0.04, "segregation_energy_eV": -1.71}}], "lowest_form": {"segregation_energy_eV": {"r²SCAN": -2.92, "PBEsol": -2.78, "RPBE": -2.54}, "agreement": "The methods agree on the sign. In r²SCAN, PBEsol and RPBE the interface binds the guest. They span 0.38 eV, or 13% of the largest."}, "cohesion": {"method": "The cell is parted between its two materials by 13 Å of vacuum, with a dipole correction, and relaxed. The change in the work of separation is the guest's energy on the faces less that in its lowest form at the interface (Rice and Wang's measure), so a positive one strengthens it and a negative one embrittles it. This is ideal brittle parting, with no plasticity, and it matters only as far as the guest gathers there. r²SCAN relaxed 13 of the potential's forms on the faces. The two materials stay joined at the cell's second interface.", "lab_check": "This sort missed its lab check, of the sign of a guest's effect on adhesion. With the guest in the lowest form that counted on either face, r²SCAN (in some cases r²SCAN+rVV10) had the right sign in 12 of 13 cases where it lowers a measured adhesion, and in 6 of 11 where it raises one (3 of 11 before we found values on oxides' faces unsound, and stopped counting them). With the guest kept on the wire's face those were 9 of 13 and 9 of 11. Most of the measurements are loose, and a bare face can be far more reactive than a real one.", "doubts": ["Some of these results are doubtful; see the notes after them."], "with_the_guest_on_the_face_of_the_wire": {"form": "added, 0.9 Å beneath the outermost plane of the face of NiAl, though open to the vacuum", "r²SCAN": {"guest_to_neighbours_A": {"Ni": [1.88, 1.95, 1.96, 1.97]}, "largest_move_of_the_host_A": 0.18, "guest_Bader_charge_e": -0.08, "change_in_work_function_eV": 0.01, "segregation_energy_eV": -3.16}, "change_in_work_of_separation_eV_per_guest": {"r²SCAN": -0.24, "PBEsol": -0.29, "RPBE": -0.12}, "at_this_coverage": {"r²SCAN": {"J_m2": -0.04, "percent_of_the_clean_work": -1.0}}, "agreement": "The methods agree on the sign. In r²SCAN, PBEsol and RPBE it lowers the work of this parting, which isn't the easiest. They span 0.17 eV, or 59% of the largest."}, "with_the_guest_on_the_face_of_the_other_material": {"form": "added, 0.3 Å beyond the outermost plane of the face of AlN", "r²SCAN": {"guest_to_neighbours_A": {"N": [1.49, 1.52, 1.53]}, "largest_move_of_the_host_A": 0.43, "guest_Bader_charge_e": 2.18, "change_in_work_function_eV": -0.12, "segregation_energy_eV": -6.94}, "change_in_work_of_separation_eV_per_guest": {"r²SCAN": -4.02, "PBEsol": -4.52, "RPBE": -3.69}, "at_this_coverage": {"r²SCAN": {"J_m2": -0.69, "percent_of_the_clean_work": -17.5}}, "agreement": "The methods agree on the sign. In r²SCAN, PBEsol and RPBE it lowers the work of separation of the interface. They span 0.83 eV, or 18% of the largest."}, "notes_on_the_results": {"doubts": ["Relaxed again without the guest, the host of the form on the NiAl ends in another form, 2.78 eV below the clean parted cell in r²SCAN. The guest's energies there count from that host. If it takes that form only once the guest has gone, they're too high by as much.", "In r²SCAN, PBEsol and RPBE, on the faces, the cell without the guest is magnetic, and the guest can change its moments.", "The clean NiAl parts more easily within itself, so this isn't where the joint would break, and its own atoms may also gain by staying on the other face.", "So its faces are metastable, and the value of a guest that disturbs them is unsure by up to about 2.8 eV."]}}, "structure": {"about": "The lowest form at the interface, relaxed in r²SCAN, in Å, from the guest outwards. The interface is normal to z.", "cell": [[0.0, 8.099, 0.0], [-11.454, 0.0, 0.0], [0.233, -0.344, 24.457]], "atoms": "B 0.00 0.00 0.00; Ni -1.55 -0.25 -1.18; Ni -1.33 1.18 0.87; Ni 1.51 -0.23 -1.28; Ni -0.91 -1.55 0.87; Ni 0.09 1.72 -1.08; Al 2.20 0.30 0.84; Al 0.04 -2.19 -1.14; Al -0.01 -0.14 -3.15; N 1.75 0.07 2.65; Al 0.30 3.11 0.82; Al -3.10 -0.30 0.99; N -1.48 0.85 2.83; N -0.44 -2.10 2.71; Al 0.29 1.26 3.24; Al -2.84 1.80 -1.00; Al 2.70 1.97 -1.15; Al -2.77 -2.27 -1.01; Al 2.89 -2.11 -1.22; Al 1.33 -1.70 3.16; Ni -1.45 1.83 -3.05; Al -1.76 -0.93 3.33; Ni 1.45 1.84 -3.18; Ni -1.45 -2.17 -3.11; Ni 1.42 -2.19 -3.17; Ni -1.28 3.79 -0.95; N 0.61 3.05 2.69; Ni 4.11 -0.02 -1.05; Al -2.92 -0.17 -3.12; Al 2.92 -0.17 -3.22; Ni 1.44 4.02 -1.05; Ni -4.44 -0.19 -1.00; Ni 4.02 2.07 0.84; N -3.54 -1.33 2.67; Al -2.73 3.72 0.94; N 2.73 -2.95 2.59; Al 2.87 -3.73 0.85; Al 3.47 0.53 3.32; Al -2.84 2.03 3.36; Ni -4.46 1.72 0.89; Al 0.01 3.83 -3.06; Ni -4.28 -2.26 0.79; Al -0.77 -3.83 3.31; N 3.75 2.28 2.82; N 0.29 1.24 5.16; Al 2.36 3.43 3.34; N -2.51 3.80 2.80; Ni -1.43 -0.17 -5.15; Ni 1.46 -0.18 -5.17; Al 5.31 -0.18 0.92; Al 0.01 1.86 -5.15; N 1.32 -1.71 5.11; Ni -4.29 1.87 -3.02; Al 0.01 -2.19 -5.14; N 4.86 -0.65 2.72; N -1.82 -0.96 5.22; Ni 4.29 1.88 -3.09; N -4.57 1.57 2.87; Al -2.83 3.87 -3.03; Ni -4.28 -2.19 -3.04; Al 2.87 3.90 -3.14; Ni -4.22 3.85 -0.95; Ni 4.37 -2.24 -3.14; Ni 4.21 3.94 -1.05; Al -4.89 -0.18 3.39; Al -3.89 -3.11 3.29; Al 1.65 0.04 5.75; Al -1.47 0.80 5.77; Al 4.45 -2.42 3.23; Al 5.64 1.90 -1.05; Al -2.82 1.87 -5.09; Al 5.66 -2.19 -1.06; Al -0.42 -2.14 5.77; Al 2.89 1.86 -5.14; N 3.41 0.50 5.21; Al -2.86 -2.19 -5.12; N -2.85 2.00 5.26; Al 2.92 -2.20 -5.15; Al -5.74 -0.17 -3.08; Al 0.60 3.00 5.78; N -0.77 -3.90 5.20; Ni -1.42 3.91 -5.09; Ni 1.44 3.90 -5.11; N 2.34 3.45 5.21; Ni -4.27 -0.15 -5.15; Ni 4.37 -0.16 -5.17; Al -3.55 -1.40 5.82; Al 2.67 -2.88 5.76; Al 5.72 3.90 0.89; Al 5.49 2.71 3.36; Al 0.06 -0.16 -7.16; N -4.93 -0.23 5.26; N 4.42 -2.43 5.15; N -3.91 -3.14 5.20; N -5.64 -3.63 2.73; Al 3.72 2.27 5.79; Al -2.52 3.76 5.79; Al -5.69 3.88 -3.05; Al 4.77 -0.69 5.79; Ni -1.38 1.86 -7.17; Ni 1.49 1.87 -7.18; Al -4.60 1.54 5.81; Ni -1.39 -2.18 -7.16; Ni 1.50 -2.19 -7.14; Ni -4.24 3.87 -5.10; Al -2.82 -0.16 -7.15; Al 2.93 -0.16 -7.16; Ni 4.37 3.86 -5.11; N 1.61 0.06 7.65; Al -5.68 1.86 -5.10; N -1.51 0.81 7.67; Al -5.67 -2.19 -5.13; N -0.46 -2.12 7.68; N 5.47 2.73 5.25; Al 0.05 3.89 -7.13; N 0.58 3.02 7.68; Al 0.23 1.25 8.23; Ni -4.24 1.86 -7.12; Al 1.27 -1.68 8.28; Al -1.84 -0.94 8.30; Ni 4.36 1.88 -7.13; N 2.64 -2.87 7.66; Al -2.81 3.89 -7.13; N -3.59 -1.38 7.71; Al 2.93 3.89 -7.11; Ni -4.25 -2.18 -7.19; Ni 4.37 -2.18 -7.19; N 3.69 2.28 7.68; Al -5.66 -3.61 5.77; Al 3.35 0.52 8.24; N -2.55 3.77 7.69; Al -2.90 2.00 8.25; N 4.74 -0.66 7.68; N -4.64 1.55 7.70; Al -5.67 -0.16 -7.16; Al -0.79 -3.88 8.26; Ni -1.36 -0.16 -9.14; Al 2.32 3.47 8.27; Ni 1.53 -0.18 -9.17; Al 0.10 1.86 -9.21; Al 0.10 -2.18 -9.17; Al 4.38 -2.42 8.23; Al -3.94 -3.14 8.24; Al -4.98 -0.20 8.28; Al -2.78 1.88 -9.18; Al 2.93 1.86 -9.21; Al -2.81 -2.17 -9.21; Al -5.66 3.89 -7.12; Al 2.98 -2.18 -9.21; Ni -1.34 3.90 -9.14; Ni 1.55 3.90 -9.12; Ni -4.24 -0.13 -9.14; Ni 4.38 -0.13 -9.17; N 0.20 1.21 10.11; N 5.77 -3.60 7.67; Al 5.43 2.74 8.27; N 1.25 -1.70 10.19; N -1.88 -0.97 10.22; N 3.33 0.48 10.13; N -2.94 1.97 10.15; Ni -4.24 3.91 -9.14; Ni 4.37 3.88 -9.11; Al 1.58 0.08 10.76; N -0.81 -3.93 10.16; Al -5.66 1.88 -9.17; Al -1.54 0.82 10.81; N 2.32 3.44 10.18; Al -5.66 -2.17 -9.26; Al -0.49 -2.18 10.86; Al 0.57 2.93 10.73; Al 0.09 -0.16 -11.15; N 4.34 -2.45 10.11; N -3.98 -3.18 10.12; N -5.01 -0.23 10.19; Ni -1.29 -2.17 -11.15; Ni -1.34 1.87 -11.23; Al -3.63 -1.45 10.78; Al -2.76 -0.14 -11.17; Ni 1.60 -2.20 -11.18; Al 2.63 -2.89 10.83; Al 2.97 -0.15 -11.18; Al -2.58 3.74 10.66; Ni 1.53 1.83 -11.36; Al 3.68 2.20 10.82; Al 4.69 -0.72 10.72; Al 0.12 3.91 -11.10; N 5.41 2.72 10.18; Al -4.67 1.53 10.85; Al -2.75 3.90 -11.09; Ni -4.24 1.90 -11.16; Al 2.98 3.90 -11.14; Ni 4.36 1.88 -11.22; Ni -4.18 -2.15 -11.33; Ni 4.43 -2.16 -11.44; Al -5.60 -0.13 -11.21; Al 5.73 -3.59 10.73; Al -5.64 3.89 -11.13"}, "run_times": ["relaxations with the learned potential PET-MAD, which propose the guest's sites, 4 runs (128 to 196 atoms): 245 to 667 s each on 16 vCPUs (AMD EPYC).", "r²SCAN relaxation, 24 runs (128 to 197 atoms): 128 to 849 s each on 8 vCPUs (AMD EPYC, AMD EPYC 9755, Intel Xeon).", "r²SCAN single point, with a search for lower electronic states, in the DFT code (128 atoms): 36 s on one H200.", "r²SCAN single point, with a search for lower electronic states, in the DFT code, 6 runs (129 to 197 atoms): 223 to 1,402 s each on 16 vCPUs (AMD EPYC, Intel Xeon).", "PBEsol stresses of the perfect crystal, for its lattice, in the DFT code (2 atoms): 5 s on 16 vCPUs (AMD EPYC).", "PBEsol single point, with a search for lower electronic states, in the DFT code (129 atoms): 118 s on 16 vCPUs (Intel Xeon).", "PBEsol single point, with a search for lower electronic states, in the DFT code (128 atoms): 19 s on one H200.", "RPBE stresses of the perfect crystal, for its lattice, in the DFT code (2 atoms): 7 s on 16 vCPUs (AMD EPYC).", "RPBE single point, with a search for lower electronic states, in the DFT code (129 atoms): 181 s on 16 vCPUs (AMD EPYC).", "RPBE single point, with a search for lower electronic states, in the DFT code, 7 runs (128 to 197 atoms): 23 to 103 s each on one H100.", "r²SCAN single point, with a search for lower electronic states, in the DFT code, 6 runs (196 to 197 atoms): 48 to 179 s each on one H100.", "PBEsol single point, with a search for lower electronic states, in the DFT code, 6 runs (196 to 197 atoms): 24 to 109 s each on one H100.", "r²SCAN relaxation, 16 runs (196 to 197 atoms): 30 to 82 s each on one H100.", "r²SCAN relaxation, 9 runs (196 to 197 atoms): 691 to 2,974 s each on 16 vCPUs (AMD EPYC, Intel Xeon)."]}